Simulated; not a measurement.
{"formula": "TiTaAl6", "space_group": "P4/mmm", "property": "electric field gradients and quadrupole couplings", "method": {"name": "r²SCAN", "program": "dft", "known_error": "In our tests on 74 crystals, 83 quadrupole couplings of various elements lay typically 10% from the measured ones, and within 25% four times in five, though small ones can be far off."}, "notes": ["The gradients are for atoms at rest. Vzz is the tensor's principal value of largest size. A coupling is the size of eQVzz/h, for the isotope's tabulated quadrupole moment Q (Stone, IAEA, INDC(NDS)-0833, 2021). A site's number counts its element's sites in the structure's order.", "Spin–orbit coupling is left out, which can move the gradients at and beside Ta. In our tests it moved some heavy elements' by next to nothing, and Bi's in Bi₂Se₃ by over half."], "caution": "Some of these results are doubtful; see the notes after them.", "values": {"sites": {"Ti": {"Vzz_1e21_V_per_m2": -2.48, "asymmetry": 0.0, "isotope": "49Ti", "quadrupole_coupling_size_MHz": 14.8, "highest_NQR_line_MHz": 3.18}, "Ta": {"Vzz_1e21_V_per_m2": -21.1, "asymmetry": 0.0, "isotope": "181Ta", "quadrupole_coupling_size_MHz": 1620, "highest_NQR_line_MHz": 347}, "Al1": {"Vzz_1e21_V_per_m2": 4.07, "asymmetry": 0.0, "Vzz_axis": "along c", "isotope": "27Al", "quadrupole_coupling_size_MHz": 14.4, "highest_NQR_line_MHz": 4.33}, "Al2": {"Vzz_1e21_V_per_m2": 3.4, "asymmetry": 0.0, "Vzz_axis": "along c", "isotope": "27Al", "quadrupole_coupling_size_MHz": 12.1, "highest_NQR_line_MHz": 3.62}, "Al3": {"Vzz_1e21_V_per_m2": -1.04, "asymmetry": 0.46, "Vzz_axis": "along c", "isotope": "27Al", "quadrupole_coupling_size_MHz": 3.68, "highest_NQR_line_MHz": 1.06}}}, "structure": {"cell": {"a": 3.825, "c": 8.557}, "sites": [["Ti", "1a", 0, 0, 0], ["Ta", "1d", 0.5, 0.5, 0.5], ["Al", "1b", 0, 0, 0.5], ["Al", "1c", 0.5, 0.5, 0], ["Al", "4i", 0, 0.5, 0.2491]], "relaxed_in": "r²SCAN", "starting_structure": "a calculated one from the Materials Project"}, "ground_state": {"method": "r²SCAN", "program": "dft", "energy_above_hull_meV_per_atom": 2, "magnetic_order": "none"}, "notes_on_the_results": {"notes": ["By Löwdin's projections, Al1's p orbital along the axis of Vzz holds 0.54 electrons, and the two across it 0.75 each on average; Al2's p orbital along the axis of Vzz holds 0.57 electrons, and the two across it 0.79 each on average; Al3's p orbital along the axis of Vzz holds 0.83 electrons, and the two across it 0.73 each on average. These counts move charge from anions to cations, so they compare only between sites with like neighbours, and to about 0.03 electron. In our tests such counts followed large changes of a gradient, but not always those of about 10%.", "At Ti and Ta, a coarser mesh of k-points may change the gradient by up to a quarter, or by 0.04 × 10²¹ V/m² where it is small."]}, "run_times": {"this_property": ["r²SCAN single point with electric field gradients (8 atoms, 3,150 k-points): 7 s on 16 vCPUs (AMD EPYC).", "r²SCAN single point with electric field gradients (8 atoms, 1,440 k-points): 13 s on 4 vCPUs (AMD EPYC).", "r²SCAN single point (8 atoms, 648 k-points): 10 s on 4 vCPUs (AMD EPYC).", "Together these used 3.4 vCPU-minutes."]}}